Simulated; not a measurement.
{"formula": "Ca2Cu3Ga2", "space_group": "C2/m", "property": "plasma frequency and Fermi velocity", "method": {"name": "r²SCAN", "program": "The DFT code and BoltzTraP2 26.3.1", "known_error": "In our tests on 28 metals, its plasma frequencies missed the measured ones by 13% in the median and were mostly too high, most of all in the magnets Fe and FeSn, at 1.7 and 2.6 times the measured."}, "notes": ["BoltzTraP2 interpolated the bands from 1113 irreducible k-points. The sums over the Fermi surface are at 300 K, without spin–orbit coupling. The plasma frequency is Drude's, unscreened. All electrons are taken to have one mean free path λ, which isn't calculated. Correlations that make electrons heavier are left out."], "structure": {"cell": {"a": 10.761, "b": 4.028, "c": 6.909, "beta": 117.77}, "sites": [["Ca", "4i", 0.3662, 0, 0.2432], ["Cu", "2a", 0, 0, 0], ["Cu", "4i", 0.1535, 0, 0.4194], ["Ga", "4i", 0.361, 0, 0.7894]], "relaxed_in": "r²SCAN", "starting_structure": "a calculated one from the Alexandria database"}, "values": {"plasma_frequency_eV": 4.12, "rms_fermi_velocity_1e5_m_per_s": 5.7, "resistivity_times_mean_free_path_1e-16_ohm_m2": 18.3, "lowest_plasma_frequency_eV": 2.58, "highest_plasma_frequency_eV": 5.5, "resistivity_times_mean_free_path_along_best_axis_1e-16_ohm_m2": 11.6, "resistivity_times_mean_free_path_along_worst_axis_1e-16_ohm_m2": 37.0}, "ground_state": {"method": "r²SCAN", "program": "dft", "energy_above_hull_meV_per_atom": 61, "magnetic_order": "none"}, "notes_on_the_results": {"notes": ["The plasma frequency is 5.50 eV along b, 3.73 at 23° from the normal to the ab plane and 2.58 along [10−1], with a root mean square of 4.12. On their own k-mesh, these sums have 0.38 states per eV and atom at the Fermi level.", "The resistivity times λ is 11.6 × 10⁻¹⁶ Ω m² along b, 19.9 at 23° from the normal to the ab plane and 37.0 along [10−1], with a harmonic mean of 18.3."]}, "run_times": {"this_property": ["r²SCAN single point with band energies, 5 runs (7 atoms, 360 k-points): from 11 s (bands at 164 k-points) to 19 s (bands at 432 k-points) on 16 vCPUs (AMD EPYC), summing to 71 s.", "BoltzTraP2, band interpolation and Boltzmann transport, 3 runs (7 atoms, 5 bands): from 8 s (164 irreducible k-points) to 14 s (1,113 irreducible k-points) on 4 vCPUs (AMD EPYC), summing to 31 s.", "Together these used 21 vCPU-minutes."]}}